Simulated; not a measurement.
{"formula": "V2FeAl", "space_group": "I4/mmm", "property": "Bader charges", "method": {"name": "r²SCAN, with Bader's analysis of the density", "program": "our DFT code", "known_error": "In our tests on over 100 crystals, our DFT code's and VASP's mean charges of an element differed by 0.01 e in the median, and by about 0.3 e at most, in perchlorates, where our DFT code's match a calculation with all the electrons."}, "notes": ["Sites are numbered by element in the order of the structure's list, and are given only where an element's atoms differ by 0.05 e or more.", "A Bader charge is not an oxidation state: in a salt it's usually smaller, and in an alloy it also counts how the atoms share the space.", "Our own script averages the atoms' charges, and gives any maximum of the density on a bond between two like atoms of a non-metal or metalloid to those atoms.", "Electrons between the atoms, as in an electride, count as an atom's unless the density has a maximum there.", "The remaining notes are on the crystal's structure and ground state.", "r²SCAN puts the magnetic metals Cr, Fe and Co too low in energy beside many of their compounds, so one that has been made can seem unstable, most of all where that element is among its competing phases.", "r²SCAN can give a metal moments that are too large, or that the real one lacks, and can choose the wrong order."], "values": {"mean_charges_e": {"V": 0.31, "Fe": -1.13, "Al": 0.51}, "charges_of_unlike_sites_e": {"V1": 0.18, "V2": 0.45}, "mean_basin_volumes_Å3": {"V": 12.6, "Fe": 16.3, "Al": 11.2}}, "structure": {"cell": {"a": 4.194, "c": 12.006}, "sites": [["V", "4c", 0, 0.5, 0], ["V", "4e", 0, 0, 0.1302], ["Fe", "4d", 0, 0.5, 0.25], ["Al", "4e", 0, 0, 0.368]], "relaxed_in": "r²SCAN", "starting_structure": "a calculated one from the Alexandria database"}, "ground_state": {"method": "r²SCAN", "program": "our DFT code", "energy_above_hull_meV_per_atom": 59, "magnetic_order": "ferrimagnetic"}, "run_times": {"this_property": ["Our DFT code, r²SCAN single point with Bader charges (8 atoms, 800 k-points, spin-polarised): 68 s on 4 vCPUs (AMD EPYC)."]}}